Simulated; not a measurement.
{"formula": "CdGeP2", "space_group": "I-42d", "property": "core-level shift in X-ray photoemission", "of": {"line": "Ge 3d", "reference": "germanium, in space group 227"}, "method": {"name": "r²SCAN without spin–orbit coupling, with a core electron taken out of one atom in a supercell of 64 atoms, and the valence electrons relaxed (ΔSCF). Our own script subtracts the reference crystal's result", "program": "VASP 6.6.1, with our DFT code and pydefect 0.10.1 for a charged supercell's images", "known_error": "In our tests on 31 lines of mostly covalent crystals with a gap and no oxygen or halogen, it missed the measured shifts by 0.3 eV on average, usually too high, and by about 0.9 in diamond, AlN and ZnS, while in ionic oxides most shifts were about 1 eV too high."}, "notes": ["The hole leaves the supercell charged. The screening part includes a correction of +0.17 eV for its periodic images, with the electrons' permittivity of 10.8 to 10.9 that our DFT code gives in r²SCAN.", "Counted from the valence band's top, as the known error's measurements of such crystals are too, a shift tells as much of that top as of the atom's charge. Counted from the Fermi level, as most spectra are, the line would lie higher by up to that top's real distance from the conduction band. The top is r²SCAN's, whose error differs between kinds of state, so a small shift between two crystals with unlike tops may be the functional's.", "The reference is counted from its valence band's top, so the shift is higher than it would be from its Fermi level, by up to its gap. The reference's hole is corrected for its periodic images, and that is subtracted with it.", "A positive shift is a higher binding energy than the reference's. The initial-state part is from the level's depth in the ground state, and the screening part is positive where the hole is screened less well than in the reference. Satellites, vibrations and surfaces are left out.", "The level's depth is from the crystal's own cell, and the screening part from two runs of the supercell with the same settings, with the hole and without. There the hole's atom is a species of its own, and the others may have softer PAW files.", "The reference was calculated at its measured structure.", "The remaining notes are on the crystal's structure and ground state.", "The gap in r²SCAN is typically 20 to 30% too narrow, by our tests."], "structure": {"cell": {"a": 5.76, "c": 10.828}, "sites": [["Cd", "4a", 0, 0, 0], ["Ge", "4b", 0, 0, 0.5], ["P", "8d", 0.2834, 0.25, 0.125]], "relaxed_in": "r²SCAN", "starting_structure": "a measured one from the Crystallography Open Database"}, "values": {"binding_energy_from_the_valence_band_top_eV": 29.67, "binding_energy_shift_eV": 0.31, "initial_state_part_eV": 0.17, "screening_part_eV": 0.14, "counted_from": "the valence band's top", "reference_counted_from": "the valence band's top"}, "ground_state": {"method": "r²SCAN", "program": "our DFT code", "energy_above_hull_meV_per_atom": 0, "magnetic_order": "none"}, "run_times": {"this_property": ["Our DFT code, r²SCAN DFPT permittivity and Born charges with their ground state (8 atoms, 5×5×5 k-mesh, 8×8×8 non-uniform k-mesh for the field's response in a reduced basis): 91 s on 16 vCPUs (AMD EPYC).", "Our DFT code, r²SCAN DFPT permittivity and Born charges with their ground state (2 atoms, 9×9×9 k-mesh, 12×12×12 non-uniform k-mesh for the field's response in a reduced basis): 34 s on 4 vCPUs (Intel Xeon).", "pydefect, image-charge correction, 2 runs: 2 to 4 s each on 4 vCPUs (AMD EPYC).", "Its runs, timed or not, include those on its reference."]}}